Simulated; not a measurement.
{"formula": "Ni2ZnAl", "space_group": "Fm-3m", "property": "relaxed structure and formation energy", "method": {"name": "r²SCAN", "program": "dft", "known_error": "On alloys and other crystals with few anions or none in our tests, it missed measured formation enthalpies by 0.05 eV per atom and volumes by 1.5% on average. Its competing phases and elements may have used any of our builds. Put on one zero, their energies agreed within 0.13 meV per atom in nine of ten, but about one magnetic run in fifty ended in another state."}, "notes": ["A learned potential took the relaxation's first steps, and DFT finished it. No distortion of lower symmetry was looked for, except any that an order of spins or orbitals brings, so the crystal may be unstable against one.", "The hull is built from a list of measured and predicted phases of these elements, in the same method. Most of those were relaxed by a learned potential and then loosely by DFT, which in a few left the potential's cell as it was.", "In our tests the cohesive energies of 22 transition metals missed by 0.4 eV per atom on average, and a compound carries its elements' errors in proportion.", "The states at the Fermi level are averaged over about 0.1 eV.", "The formation energy is relative to ferromagnetic fcc Ni, hcp Zn and fcc Al."], "values": {"formation_energy_eV_per_atom": -0.459, "energy_above_hull_meV_per_atom": 7, "cohesive_energy_eV_per_atom": 4.05, "band_gap_eV": 0.0, "states_at_fermi_level_per_eV_per_atom": 0.5, "unenhanced_sommerfeld_coefficient_mJ_per_K2_per_mol_of_atoms": 1.17, "density_g_per_cm3": 7.47, "volume_Å3_per_atom": 11.65, "magnetic_order": "none", "dimensions_of_bonding": 3, "is_polar": false, "nearest_neighbours_Å": {"Ni–Al": 2.47, "Ni–Zn": 2.47}, "neighbours": {"Ni": "4 Al at 2.47 Å, 4 Zn at 2.47 Å and 6 Ni at 2.86 Å", "Zn": "8 Ni at 2.47 Å and 6 Al at 2.86 Å", "Al": "8 Ni at 2.47 Å and 6 Zn at 2.86 Å"}, "lowest_mixture_of_other_formulas": [{"formula": "Ni3ZnAl2", "space_group": "P4/mmm", "share_of_atoms": 0.667, "formation_energy_eV_per_atom": -0.537, "structure_is_from": "Alexandria"}, {"formula": "Ni6Zn5Al", "space_group": "P2/m", "share_of_atoms": 0.333, "formation_energy_eV_per_atom": -0.325, "structure_is_from": "Alexandria"}], "energy_above_that_mixture_meV_per_atom": 7}, "structure": {"cell": {"a": 5.712}, "sites": [["Ni", "8c", 0.25, 0.25, 0.25], ["Zn", "4a", 0, 0, 0], ["Al", "4b", 0.5, 0.5, 0.5]], "relaxed_in": "r²SCAN", "before_relaxation": {"source": "a calculated one from the Alexandria database", "space_group": "Fm-3m", "cell": {"a": 5.782}, "sites": [["Ni", "8c", 0.25, 0.25, 0.25], ["Zn", "4a", 0, 0, 0], ["Al", "4b", 0.5, 0.5, 0.5]]}}, "notes_on_the_results": {"notes": ["Another structure of this formula, one from Alexandria in space group P4/mmm, lies 7 meV per atom below the crystal. That structure has a formation energy of −0.467 eV per atom and 11.7 Å³ per atom, and is listed with 4 atoms in its primitive cell. On its own mesh of k-points, that structure's gap is zero in r²SCAN.", "The relaxed crystal is itself among the listed phases, one built by analogy with a form of Ni₂ZnGa.", "No lower state came from starting with parallel or opposed spins. The first, coarse run had moments, which died in the relaxation."]}, "run_times": {"relaxation_and_ground_state": ["The learned potential PET-OMat, first guess at the structure, which DFT may not use (4 atoms): 10 s on 4 vCPUs (AMD EPYC).", "r²SCAN single point, 11 runs: from 4 s (4 atoms, 864 k-points, light settings) to 12 s (8 atoms, 432 k-points, spin-polarised, light settings) on 4 vCPUs (Intel Xeon), summing to 83 s.", "r²SCAN relaxation, 3 runs (4 atoms): from 10 s (9×9×9 k-mesh, spin-polarised, 5 steps) to 22 s (17×17×17 k-mesh, 4 steps) on 4 vCPUs (Intel Xeon), summing to 44 s.", "r²SCAN single point with band energies (4 atoms, 1,024 k-points, bands at 145 k-points): 13 s on 4 vCPUs (Intel Xeon).", "Together these used 10 vCPU-minutes."]}}